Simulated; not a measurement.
{"formula": "VRu6Si5", "space_group": "Cmmm", "property": "electric field gradients and quadrupole couplings", "method": {"name": "r²SCAN", "program": "dft", "known_error": "In our tests on 74 crystals, none a known magnet or with a U, 83 quadrupole couplings lay typically 10% from the measured ones, but small ones can be far off, and in four salts with nearly degenerate d orbitals Fe's Mössbauer splittings were mostly 1.6 to 3 times too large."}, "notes": ["The gradients are those of the magnetic state, whose order, uneven filling of the orbitals or slight distortion can give a site a gradient or an asymmetry that the structure's symmetry forbids.", "The remaining notes are on the crystal's structure and ground state.", "r²SCAN can give a metal moments that are too large, or that the real one lacks, and can choose the wrong order."], "caution": "Some of these results are doubtful; see the notes after them.", "structure": {"cell": {"a": 4.128, "b": 12.449, "c": 5.848}, "sites": [["V", "2a", 0, 0, 0], ["Ru", "4l", 0, 0.5, 0.2573], ["Ru", "8n", 0, 0.169, 0.253], ["Si", "2d", 0, 0, 0.5], ["Si", "4i", 0, 0.3369, 0], ["Si", "4j", 0, 0.333, 0.5]], "relaxed_in": "r²SCAN", "starting_structure": "a calculated one from the Alexandria database"}, "values": {"sites": null}, "ground_state": {"method": "r²SCAN", "program": "dft", "energy_above_hull_meV_per_atom": 22, "magnetic_order": "antiferromagnetic"}, "notes_on_the_results": {"notes": ["The gradients are for atoms at rest. Vzz is the tensor's principal value of largest size, in 10²¹ V/m², and η its asymmetry. C_Q is the size of eQVzz/h, for ⁵¹V, which has spin 7/2 and Q = −52 mb (Stone, IAEA, INDC(NDS)-0833, 2021). A site's number counts its element's sites in the structure's order. None is given as a value, since a gradient at V didn't settle.", "The gradient at V didn't settle, since its Vzz of about +8.50 changes by 8.62 on a coarser mesh of k-points.", "Vzz at other sites: Ru1 +0.59 (with η = 0.92, so of unsure sign), Ru2 +0.69 to +0.72 (with η = 0.89, so of unsure sign), Si1 −2.16, Si2 +1.14, Si3 +0.09. Vzz at Ru is unsure, since it changes much with the k-points.", "At another element's site that isn't called unsure, a coarser mesh of k-points may change the gradient by up to a quarter, or by 0.04 × 10²¹ V/m² where it is small.", "The remaining notes are on the crystal's structure and ground state.", "In its magnetic order, a distortion shifts atoms by up to 0.01 Å, which is averaged out in the structure that is given."]}, "run_times": {"this_property": ["r²SCAN single point with electric field gradients, 2 runs (24 atoms, spin-polarised): 3.0 min (288 k-points) and 6.4 min (640 k-points) on 16 vCPUs (AMD EPYC).", "r²SCAN single point with electric field gradients (24 atoms, 640 k-points, spin-polarised): 26 min on 32 vCPUs (Intel Xeon).", "r²SCAN single point with electric field gradients, with its SCF unconverged, 2 runs (24 atoms, spin-polarised): 4.9 min (288 k-points) and 9.1 min (640 k-points) on 16 vCPUs (AMD EPYC).", "Together these used 20 vCPU-hours."]}}